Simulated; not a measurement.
{"formula": "Ag8SiTe6", "space_group": "Pmn2_1", "property": "effective masses", "method": {"name": "r²SCAN+rVV10 without spin–orbit coupling or phonons, as the bare bands' conductivity masses, averaged over each edge's carriers at 300 K", "program": "The DFT code and BoltzTraP2 26.3.1", "known_error": "In our tests against HSE06 with spin–orbit coupling, r²SCAN's mean masses were 8% off for the electrons of 12 semiconductors and 13% off for the holes of nine, which were mostly too light."}, "notes": ["A carrier's mass is the harmonic mean over directions.", "The distance to the next band is the least at one k-point, among the states within 0.1 eV of the edge.", "A density-of-states mass gives the effective density of states at 300 K, and can lie under the conductivity mass where a band isn't parabolic.", "Spin–orbit coupling on its heavy atoms can change the masses markedly.", "The remaining notes are on the crystal's structure and ground state.", "r²SCAN+rVV10 puts Cu's and Ag's filled d levels too high, so such a compound's gap is typically 0.6 to 1.1 eV too narrow, and can close.", "With spin–orbit coupling a gap in r²SCAN+rVV10 is usually too narrow, so it needn't be nearer the real one than the gap without."], "caution": "The crystal's structure or ground state is in some doubt; see the notes after the results.", "values": {"electron_mass_mₑ": 0.29, "electron_masses_by_direction_mₑ": {"along c": 0.27, "along b": 0.29, "along a": 0.31}, "electron_density_of_states_mass_mₑ": 0.25, "effective_density_of_conduction_states_at_300_K_per_cm3": 3.1e+18, "conduction_bottom_at": "Γ", "distance_to_the_next_conduction_band_eV": 0.24, "hole_mass_mₑ": 1.2, "hole_masses_by_direction_mₑ": {"along b": 0.85, "along c": 1.2, "along a": 1.9}, "hole_density_of_states_mass_mₑ": 1.7, "effective_density_of_valence_states_at_300_K_per_cm3": 5.5e+19, "valence_top_at": "Γ", "distance_to_the_next_valence_band_eV": 0.0}, "structure": {"cell": {"a": 8.19, "b": 8.091, "c": 11.603}, "sites": [["Ag", "2a", 0, 0.0925, 0], ["Ag", "2a", 0, 0.2219, 0.4176], ["Ag", "4b", 0.1805, 0.6509, 0.1275], ["Ag", "4b", 0.1878, 0.0189, 0.2126], ["Ag", "4b", 0.2118, 0.6033, 0.8014], ["Si", "2a", 0, 0.7467, 0.4736], ["Te", "2a", 0, -0.0031, 0.5978], ["Te", "2a", 0, 0.308, 0.1865], ["Te", "2a", 0, 0.4904, 0.5931], ["Te", "2a", 0, 0.7663, 0.9461], ["Te", "4b", 0.2447, 0.2508, 0.8559]], "relaxed_in": "r²SCAN+rVV10", "starting_structure": "a calculated one from the Alexandria database"}, "ground_state": {"method": "r²SCAN+rVV10", "program": "dft", "energy_above_hull_meV_per_atom": 0, "magnetic_order": "none"}, "notes_on_the_results": {"notes": ["The remaining notes are on the crystal's structure and ground state.", "Learned potentials relaxed some other structures of this formula and put them higher, and DFT didn't calculate them, so one may still be lower.", "The ground state's band edges weren't searched for again with spin–orbit coupling, so its gap with that may be too wide."]}, "run_times": {"this_property": ["r²SCAN+rVV10 single point with band energies, 7 runs (30 atoms, 36 k-points): from 41 s (bands at 1 k-point) to 11 min (bands at 320 k-points) on 16 vCPUs, summing to 30 min.", "BoltzTraP2, band interpolation and Boltzmann transport (30 atoms, 8 bands, 485 irreducible k-points): 6 s on 4 vCPUs (AMD EPYC).", "Together these used 7.9 vCPU-hours."]}}